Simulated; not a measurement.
{"formula": "RbSb2O4(PO4)", "space_group": "C2/c", "property": "electric field gradients and quadrupole couplings", "method": {"name": "r²SCAN", "program": "dft", "known_error": "In our tests on 74 crystals, 83 quadrupole couplings of various elements lay typically 10% from the measured ones, and within 25% four times in five, though small ones can be far off."}, "notes": ["The gradients are for atoms at rest. Vzz is the tensor's principal value of largest size. A coupling is the size of eQVzz/h, for the isotope's tabulated quadrupole moment Q (Stone, IAEA, INDC(NDS)-0833, 2021). A site's number counts its element's sites in the structure's order.", "Spin–orbit coupling is left out, which can move the gradients at and beside Sb. In our tests it moved some heavy elements' by next to nothing, and Bi's in Bi₂Se₃ by over half.", "The remaining notes are on the crystal's structure and ground state.", "The gap in r²SCAN is typically 20 to 30% too narrow, by our tests."], "caution": "Some of these results are doubtful; see the notes after them.", "values": {"sites": {"Rb": {"Vzz_1e21_V_per_m2": 6.13, "asymmetry": 0.73, "isotope": "87Rb", "quadrupole_coupling_size_MHz": 19.8, "highest_NQR_line_MHz": 10.7}, "Sb1": {"Vzz_1e21_V_per_m2": -12.8, "asymmetry": 0.29, "Vzz_axis": "at 15° to its shortest bond (to O)", "isotope": "121Sb", "quadrupole_coupling_size_MHz": 168, "highest_NQR_line_MHz": 49.6}, "Sb2": {"Vzz_1e21_V_per_m2": 17.8, "asymmetry": 0.26, "Vzz_axis": "towards a neighbouring O", "isotope": "121Sb", "quadrupole_coupling_size_MHz": 234, "highest_NQR_line_MHz": 69.3}, "P": {"Vzz_1e21_V_per_m2": 1.04, "asymmetry": 0.86}, "O1": {"Vzz_1e21_V_per_m2": 13.0, "asymmetry": 0.21, "isotope": "17O", "quadrupole_coupling_size_MHz": 8.03, "highest_NQR_line_MHz": 2.39}, "O2": {"Vzz_1e21_V_per_m2": 10.8, "asymmetry": 0.66, "isotope": "17O", "quadrupole_coupling_size_MHz": 6.71, "highest_NQR_line_MHz": 1.88}, "O3": {"Vzz_1e21_V_per_m2": 11.0, "asymmetry": 0.55, "isotope": "17O", "quadrupole_coupling_size_MHz": 6.81, "highest_NQR_line_MHz": 1.94}, "O4": {"Vzz_1e21_V_per_m2": 12.7, "asymmetry": 0.54, "isotope": "17O", "quadrupole_coupling_size_MHz": 7.83, "highest_NQR_line_MHz": 2.23}, "O5": {"Vzz_1e21_V_per_m2": -10.2, "asymmetry": 0.96, "isotope": "17O", "quadrupole_coupling_size_MHz": 6.33, "highest_NQR_line_MHz": 1.68}, "O6": {"Vzz_1e21_V_per_m2": 13.2, "asymmetry": 0.66, "isotope": "17O", "quadrupole_coupling_size_MHz": 8.16, "highest_NQR_line_MHz": 2.28}, "O7": {"Vzz_1e21_V_per_m2": 11.5, "asymmetry": 0.4, "isotope": "17O", "quadrupole_coupling_size_MHz": 7.13, "highest_NQR_line_MHz": 2.08}, "O8": {"Vzz_1e21_V_per_m2": 12.3, "asymmetry": 0.62, "isotope": "17O", "quadrupole_coupling_size_MHz": 7.61, "highest_NQR_line_MHz": 2.14}}}, "structure": {"cell": {"a": 12.537, "b": 7.14, "c": 15.101, "beta": 96.63}, "sites": [["Rb", "8f", 0.0314, 0.1187, 0.3895], ["Sb", "8f", 0.1772, 0.3697, 0.9368], ["Sb", "8f", 0.249, 0.3704, 0.2538], ["P", "8f", 0.0997, 0.3903, 0.6069], ["O", "8f", 0.0164, 0.3722, 0.9349], ["O", "8f", 0.1127, 0.447, 0.1742], ["O", "8f", 0.1274, 0.2022, 0.6537], ["O", "8f", 0.1636, 0.1849, 0.841], ["O", "8f", 0.1683, 0.1653, 0.026], ["O", "8f", 0.1705, 0.4209, 0.3557], ["O", "8f", 0.1712, 0.4224, 0.5322], ["O", "8f", 0.1862, 0.1197, 0.248]], "relaxed_in": "r²SCAN", "starting_structure": "a calculated one from the Materials Cloud three-dimensional crystals database, as copied in the data set Massive Atomic Diversity"}, "ground_state": {"method": "r²SCAN", "program": "dft", "energy_above_hull_meV_per_atom": 0, "magnetic_order": "none"}, "notes_on_the_results": {"notes": ["By Löwdin's projections, Sb1's p orbital along the axis of Vzz holds 0.58 electrons, and the two across it 0.57 each on average; Sb2's p orbital along the axis of Vzz holds 0.56 electrons, and the two across it 0.58 each on average. These counts move charge from anions to cations, so they compare only between sites with like neighbours, and to about 0.03 electron. In our tests an imbalance of under 0.2 electron followed the gradient poorly.", "Where the asymmetry is near 1, Vzz's sign and axis say little."]}, "run_times": {"this_property": ["r²SCAN single point with electric field gradients (48 atoms, 72 k-points): 23 s on 16 vCPUs (AMD EPYC).", "r²SCAN single point (48 atoms, 72 k-points): 44 s on 16 vCPUs (AMD EPYC).", "Together these used 18 vCPU-minutes."]}}